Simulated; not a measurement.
{"formula": "AcIBr2", "space_group": "Cmcm", "property": "effective masses", "method": {"name": "r²SCAN+rVV10 without spin–orbit coupling or phonons, as the bare bands' conductivity masses, averaged over each edge's carriers at 300 K", "program": "The DFT code and BoltzTraP2 26.3.1", "known_error": "In our tests against HSE06 with spin–orbit coupling, r²SCAN's mean masses were 8% off for the electrons of 12 semiconductors and 13% off for the holes of nine, which were mostly too light."}, "notes": ["A carrier's mass is the harmonic mean over directions.", "The distance to the next band is the least at one k-point, among the states within 0.1 eV of the edge.", "Spin–orbit coupling on its heavy atoms can change the masses markedly.", "Coordinates of k are in the reciprocal axes of the conventional cell.", "The remaining notes are on the crystal's structure and ground state.", "The gap of a halide in r²SCAN+rVV10 is typically 25 to 35% too narrow, by our tests.", "With spin–orbit coupling a gap in r²SCAN+rVV10 is usually too narrow, so it needn't be nearer the real one than the gap without."], "caution": "The crystal's structure or ground state is in some doubt; see the notes after the results.", "values": {"electron_mass_mₑ": 0.6, "electron_masses_by_direction_mₑ": {"along a": 0.54, "along b": 0.57, "along c": 0.7}, "electron_density_of_states_mass_mₑ": 0.59, "effective_density_of_conduction_states_at_300_K_per_cm3": 1.1e+19, "conduction_bottom_at": "zone-boundary point k = (0, 1, 0)", "distance_to_the_next_conduction_band_eV": 0.83, "hole_mass_mₑ": 1.2, "hole_masses_by_direction_mₑ": {"along c": 0.62, "along a": 1.7, "along b": 4.2}, "hole_density_of_states_mass_mₑ": 1.5, "effective_density_of_valence_states_at_300_K_per_cm3": 4.4e+19, "valence_top_at": "Γ", "distance_to_the_next_valence_band_eV": 0.13}, "structure": {"cell": {"a": 4.768, "b": 12.095, "c": 9.397}, "sites": [["Ac", "4c", 0, 0.2619, 0.25], ["I", "4c", 0, 0.5589, 0.25], ["Br", "8f", 0, 0.148, 0.5595]], "relaxed_in": "r²SCAN+rVV10", "starting_structure": "a calculated one from the Alexandria database"}, "ground_state": {"method": "r²SCAN+rVV10", "program": "dft", "energy_above_hull_meV_per_atom": 5, "magnetic_order": "none"}, "notes_on_the_results": {"notes": ["The remaining notes are on the crystal's structure and ground state.", "The crystal's relaxation moved far from the starting structure.", "The crystal's strongest bonds, judged by their lengths, formed layers before its relaxation, and now form a three-dimensional network."]}, "run_times": {"this_property": ["r²SCAN+rVV10 single point with band energies, 2 runs (8 atoms, 48 k-points): 47 s (bands at 30 k-points) and 56 s (bands at 52 k-points) on 4 vCPUs (Intel Xeon).", "r²SCAN+rVV10 single point with band energies, 4 runs (8 atoms, 48 k-points): from 24 s (bands at 190 k-points) to 41 s (bands at 320 k-points) on 16 vCPUs (Intel Xeon), summing to 2.2 min.", "BoltzTraP2, band interpolation and Boltzmann transport (8 atoms, 4 bands, 487 irreducible k-points): 12 s on 4 vCPUs (AMD EPYC).", "Together these used 43 vCPU-minutes."]}}